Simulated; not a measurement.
{"formula": "NbVIr2Ge2", "space_group": "Pm", "property": "electric field gradients and quadrupole couplings", "method": {"name": "r²SCAN", "program": "dft", "known_error": "These runs use's own PAW data, which differ from the ground state's."}, "notes": ["The gradients are for atoms at rest. Vzz is the tensor's principal value of largest size. A coupling is the size of eQVzz/h, for the isotope's tabulated quadrupole moment Q (Stone, IAEA, INDC(NDS)-0833, 2021). A site's number counts its element's sites in the structure's order.", "Spin–orbit coupling is left out, which can move the gradients at and beside Ir. In our tests it moved some heavy elements' by next to nothing, and Bi's in Bi₂Se₃ by over half.", "The remaining notes are on the crystal's structure and ground state.", "In an intermetallic compound, boride, carbide or silicide of a transition metal, the gap in r²SCAN can be too wide as well as too narrow."], "caution": "Some of these results are doubtful; see the notes after them.", "values": {"sites": {"Nb1": {"Vzz_1e21_V_per_m2": -0.63, "asymmetry": 0.29, "isotope": "93Nb", "quadrupole_coupling_size_MHz": 4.86, "highest_NQR_line_MHz": 0.805}, "Nb2": {"Vzz_1e21_V_per_m2": -1.14, "asymmetry": 0.15, "isotope": "93Nb", "quadrupole_coupling_size_MHz": 8.8, "highest_NQR_line_MHz": 1.46}, "Nb3": {"Vzz_1e21_V_per_m2": -1.11, "asymmetry": 0.43, "isotope": "93Nb", "quadrupole_coupling_size_MHz": 8.62, "highest_NQR_line_MHz": 1.41}, "Nb4": {"Vzz_1e21_V_per_m2": 0.79, "asymmetry": 0.69, "isotope": "93Nb", "quadrupole_coupling_size_MHz": 6.14, "highest_NQR_line_MHz": 0.984}, "V1": {"Vzz_1e21_V_per_m2": -0.43, "asymmetry": 0.51, "isotope": "51V", "quadrupole_coupling_size_MHz": 0.54, "highest_NQR_line_MHz": 0.113}, "V2": {"Vzz_1e21_V_per_m2": 0.48, "asymmetry": 0.3, "isotope": "51V", "quadrupole_coupling_size_MHz": 0.604, "highest_NQR_line_MHz": 0.128}, "V3": {"Vzz_1e21_V_per_m2": 0.41, "asymmetry": 0.35, "isotope": "51V", "quadrupole_coupling_size_MHz": 0.519, "highest_NQR_line_MHz": 0.11}, "V4": {"Vzz_1e21_V_per_m2": 0.67, "asymmetry": 0.33, "isotope": "51V", "quadrupole_coupling_size_MHz": 0.841, "highest_NQR_line_MHz": 0.178}, "Ir1": {"Vzz_1e21_V_per_m2": -0.68, "asymmetry": 0.23, "Vzz_axis": "at 18° to its shortest bond (to Nb)", "isotope": "191Ir", "quadrupole_coupling_size_MHz": 13.5, "highest_NQR_line_MHz": 6.8}, "Ir2": {"Vzz_1e21_V_per_m2": -6.53, "asymmetry": 0.11, "Vzz_axis": "along its bonds to Ge and Nb", "isotope": "191Ir", "quadrupole_coupling_size_MHz": 129, "highest_NQR_line_MHz": 64.5}, "Ir3": {"Vzz_1e21_V_per_m2": -8.55, "asymmetry": 0.76, "Vzz_axis": "along a", "isotope": "191Ir", "quadrupole_coupling_size_MHz": 169, "highest_NQR_line_MHz": 92.2}, "Ir4": {"Vzz_1e21_V_per_m2": -6.5, "asymmetry": 0.06, "Vzz_axis": "along its bonds to Ge and Nb", "isotope": "191Ir", "quadrupole_coupling_size_MHz": 128, "highest_NQR_line_MHz": 64.2}, "Ir5": {"Vzz_1e21_V_per_m2": -7.6, "asymmetry": 0.84, "Vzz_axis": "along b", "isotope": "191Ir", "quadrupole_coupling_size_MHz": 150, "highest_NQR_line_MHz": 83.3}, "Ir6": {"Vzz_1e21_V_per_m2": 8.56, "asymmetry": 0.12, "Vzz_axis": "along its bonds to Ge and V", "isotope": "191Ir", "quadrupole_coupling_size_MHz": 169, "highest_NQR_line_MHz": 84.6}, "Ir7": {"Vzz_1e21_V_per_m2": -7.68, "asymmetry": 0.77, "Vzz_axis": "along b", "isotope": "191Ir", "quadrupole_coupling_size_MHz": 151, "highest_NQR_line_MHz": 82.9}, "Ir8": {"Vzz_1e21_V_per_m2": -6.49, "asymmetry": 0.06, "Vzz_axis": "along its bonds to Ge and Nb", "isotope": "191Ir", "quadrupole_coupling_size_MHz": 128, "highest_NQR_line_MHz": 64.0}, "Ge1": {"Vzz_1e21_V_per_m2": -2.25, "asymmetry": 0.65, "isotope": "73Ge", "quadrupole_coupling_size_MHz": 10.7, "highest_NQR_line_MHz": 1.72}, "Ge2": {"Vzz_1e21_V_per_m2": -1.72, "asymmetry": 0.31, "isotope": "73Ge", "quadrupole_coupling_size_MHz": 8.14, "highest_NQR_line_MHz": 1.35}, "Ge3": {"Vzz_1e21_V_per_m2": -1.13, "asymmetry": 0.95, "isotope": "73Ge", "quadrupole_coupling_size_MHz": 5.34, "highest_NQR_line_MHz": 0.821}, "Ge4": {"Vzz_1e21_V_per_m2": 1.6, "asymmetry": 0.49, "isotope": "73Ge", "quadrupole_coupling_size_MHz": 7.59, "highest_NQR_line_MHz": 1.24}, "Ge5": {"Vzz_1e21_V_per_m2": 1.1, "asymmetry": 0.35, "isotope": "73Ge", "quadrupole_coupling_size_MHz": 5.22, "highest_NQR_line_MHz": 0.861}, "Ge6": {"Vzz_1e21_V_per_m2": -1.4, "asymmetry": 0.93, "isotope": "73Ge", "quadrupole_coupling_size_MHz": 6.64, "highest_NQR_line_MHz": 1.02}, "Ge7": {"Vzz_1e21_V_per_m2": 2.42, "asymmetry": 0.06, "isotope": "73Ge", "quadrupole_coupling_size_MHz": 11.4, "highest_NQR_line_MHz": 1.91}, "Ge8": {"Vzz_1e21_V_per_m2": 2.01, "asymmetry": 0.25, "isotope": "73Ge", "quadrupole_coupling_size_MHz": 9.54, "highest_NQR_line_MHz": 1.58}}}, "structure": {"cell": {"a": 8.336, "b": 4.171, "c": 12.502, "beta": 109.47}, "sites": [["Nb", "1a", 0, 0, 0], ["Nb", "1a", 0.2512, 0, 0.4968], ["Nb", "1a", 0.5024, 0, 0.9991], ["Nb", "1b", 0.1236, 0.5, 0.7464], ["V", "1a", 0.7473, 0, 0.4949], ["V", "1b", 0.3773, 0.5, 0.2491], ["V", "1b", 0.6254, 0.5, 0.7448], ["V", "1b", 0.8752, 0.5, 0.2501], ["Ir", "1a", 0.1871, 0, 0.8737], ["Ir", "1a", 0.4414, 0, 0.37], ["Ir", "1a", 0.6869, 0, 0.8681], ["Ir", "1a", 0.9324, 0, 0.3719], ["Ir", "1b", 0.0647, 0.5, 0.1296], ["Ir", "1b", 0.3194, 0.5, 0.6236], ["Ir", "1b", 0.567, 0.5, 0.1282], ["Ir", "1b", 0.8055, 0.5, 0.6177], ["Ge", "1a", 0.1261, 0, 0.2509], ["Ge", "1a", 0.3778, 0, 0.7477], ["Ge", "1a", 0.6268, 0, 0.2489], ["Ge", "1a", 0.8699, 0, 0.7425], ["Ge", "1b", 0.2524, 0.5, 0.003], ["Ge", "1b", 0.5008, 0.5, 0.4935], ["Ge", "1b", 0.7508, 0.5, 0.9976], ["Ge", "1b", 0.9964, 0.5, 0.4958]], "relaxed_in": "r²SCAN", "starting_structure": "a calculated one from the Open Quantum Materials Database"}, "ground_state": {"method": "r²SCAN", "program": "dft", "energy_above_hull_meV_per_atom": 13, "magnetic_order": "none"}, "notes_on_the_results": {"notes": ["By Löwdin's projections in the DFT code, Ir3's d orbitals hold 7.97 electrons, and dxy + dx²−y² − (dxz + dyz)/2 − dz² is −0.01, with z along the axis of Vzz; Ir6's d orbitals hold 7.94 electrons, and dxy + dx²−y² − (dxz + dyz)/2 − dz² is +0.01, with z along the axis of Vzz; Ir7's d orbitals hold 7.96 electrons, and dxy + dx²−y² − (dxz + dyz)/2 − dz² is 0.00, with z along the axis of Vzz. These counts move charge from anions to cations, so they compare only between sites with like neighbours, and to about 0.03 electron. A positive imbalance makes Vzz more positive, but uneven p orbitals, which aren't counted, often outweigh it.", "The gradient at Ir1, Ir2, Ir3, Ir4, Ir5, Ir6, Ir7 and Ir8 is less sure than the known error says.", "Where the asymmetry is near 1, Vzz's sign and axis say little."]}, "run_times": {"this_property": ["r²SCAN single point with electric field gradients (24 atoms, 120 k-points): 58 s on 4 vCPUs (AMD EPYC).", "r²SCAN single point (24 atoms, 120 k-points): 67 s on 16 vCPUs (AMD EPYC).", "Together these used 22 vCPU-minutes."]}}